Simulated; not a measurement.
{"formula": "NH6PO4", "space_group": "I-42d", "property": "Pockels effect", "method": {"name": "r²SCAN perturbation theory for χ⁽²⁾, the Raman tensors, the Born charges and the vibrations at Γ, in a clamped cell at 0 K and at low optical frequency", "program": "The DFT code, with our own scripts for combining those by Veithen, Gonze and Ghosez's formula", "known_error": "In our tests of χ⁽²⁾, from which the electrons' part follows, on 17 crystals with gaps over 1.5 eV in r²SCAN, a main entry was typically 15% from the one measured with infrared light and at worst 3 times it, in NaNO₂, and small entries were far rougher."}, "notes": ["The electrons' response keeps r²SCAN's own gap, which is about 6.2 eV on its k-mesh, though a mesh can miss the band edges. The electrons' part of r doesn't rest on the vibrations, and is given for its own best directions.", "The groups that contain hydrogen are held in one orientation here. In a real crystal such groups often turn or are disordered, which can average their share of the effect away.", "The remaining notes are on the crystal's structure and ground state.", "The gap in r²SCAN is typically 20 to 30% too narrow, by our tests."], "structure": {"cell": {"a": 7.371, "c": 7.633}, "sites": [["N", "4a", 0, 0, 0], ["H", "8d", 0.3551, 0.25, 0.125], ["H", "16e", -0.1136, 0.5185, 0.1736], ["P", "4b", 0, 0, 0.5], ["O", "16e", 0.0881, 0.6493, 0.8632]], "relaxed_in": "r²SCAN", "starting_structure": "a calculated one from the Materials Project"}, "values": {"largest_r_pm_per_V": null, "largest_n3r_pm_per_V": null, "largest_n3r_over_the_permittivity_along_the_field_pm_per_V": null, "largest_electrons_part_pm_per_V": 0.54, "refractive_indices_for_light_polarised": {"across c": 1.546, "along c": 1.475}}, "measured": ["The measured refractive index is 1.48, for light polarised along c, by oil immersion, on grains (Swanson et al., NBS Circular 539, 1955).", "The measured refractive index is 1.529, for light polarised in the basal plane, by oil immersion, on grains (Swanson et al., NBS Circular 539, 1955).", "An index that is measured with visible or near-infrared light lies above its long-wavelength limit, and the more so the nearer the light is to the gap.", "Measured: refractive index 1.526 (single crystal, at 560 nm, in the basal plane).", "Measured: refractive index 1.48 (along c, typical value).", "Measured: refractive index 1.4792 (single crystal, at 632.8 nm, along c).", "Measured: refractive index 1.52 (single crystal, at 694 nm, in the basal plane, 293 K)."], "ground_state": {"method": "r²SCAN", "program": "dft", "energy_above_hull_meV_per_atom": 6, "magnetic_order": "none"}, "notes_on_the_results": {"notes": ["No r is given. A vibration at Γ is imaginary, at 744i cm⁻¹, so in r²SCAN the crystal would distort, unless zero-point motion or heat holds it. The ions' response is given only at a minimum. That vibration's kinetic energy is 71% H and 20% P. Moving the atoms along the vibration at 744i cm⁻¹ would lower the space group to Fdd2.", "The remaining notes are on the crystal's structure and ground state.", "The crystal lies 6 meV per atom above another structure of this formula, one from the Materials Project in space group Fdd2, made of separate H₂PO₄ and NH₄ groups."]}, "run_times": {"this_property": ["r²SCAN DFPT Raman tensors and χ⁽²⁾ with their ground state (24 atoms, 3×3×3 k-mesh, further k-points of its own for the field's response): 76 s on 16 vCPUs (Intel Xeon).", "r²SCAN DFPT Γ-point phonons, permittivity and Born charges with their ground state (24 atoms, 45 k-points, further k-points of its own for the field's response): 16 s on 16 vCPUs (AMD EPYC).", "Together these used 25 vCPU-minutes."]}}